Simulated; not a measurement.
{"property": "migration barrier, by several methods", "host": "ZrSiO4", "host_structure": "zircon-type", "defect": "interstitial C", "charge": -2, "unpaired_electrons": 0, "definition": "The highest point of the lowest path that was found on which the guest can travel without end in at least one direction, counted from the defect's lowest form (a form is a relaxed local minimum), at a fixed charge and spin. As for diffusion in equilibrium, the path needn't pass through that form, though a guest that starts there has to get out of it first. The guest may take a host atom's site while that atom stays beside it (within 3.3 Å for the lowest form, unless the path has a lower one, and about 4.7 Å on the way, or 0.3 Å more in the larger cell). It leaves out the energy to form the defect, and any trapping at others. That path is r²SCAN's, for travel along [1 0 0]. A rough first look in r²SCAN tried the charges +4, +2, 0 and −2. This one was taken as the lowest of those over part of the gap. It needn't be the stable one at a given Fermi level.", "in_every_method": "The structures are r²SCAN's, in fixed supercells on the host's r²SCAN lattice, and the other methods' values are at those. A method shares the doubts of those that it builds on. There is no zero-point, thermal or spin–orbit term, and the two functionals have no added dispersion term. The values are for supercells with no spin polarisation, and a state with opposite moments on two parts of the defect can be lower. A charged cell has a uniform background, and no correction, which would nearly cancel in a barrier.", "check_against_measurements": "The only measured barriers of interstitials in oxides were of H, Li and He in TiO₂, SnO₂ and In₂O₃. The methods agreed far better with each other than with those. The search can miss a lower form or path, which no later method would mend, and a measured barrier can include trapping or be along a harder direction.", "methods": [{"method": "r²SCAN", "program": "dft", "how": "Plane-wave PAW DFT, on the host's r²SCAN lattice, with the supercell fixed and all atoms free. Forms were relaxed from many starts and joined by climbing-image elastic bands, in r²SCAN at 420 eV, in 96 sites with one mean-value k-point. The search then went on from its low forms and hops in 324 sites with the Γ point. In all it took 135 relaxations and 73 bands in r²SCAN. r²SCAN's barrier is from single points on the deciding structures, at 520 eV with one mean-value k-point. Those runs were made earlier, and aren't among the times below.", "known_error": "It missed 5 measured barriers in oxides by 0.42 eV on average (at worst 1.16 too low).", "barrier_eV": 1.57}, {"method": "HSE06", "program": "dft", "how": "r²SCAN's value, plus the change from r²SCAN to HSE06 in self-consistent single points, in 96 sites at 520 eV with one mean-value k-point.", "known_error": "It missed 5 measured barriers in oxides by 0.44 eV on average (at worst 1.17 too low).", "barrier_eV": 1.77}, {"method": "RPA+ on r²SCAN's orbitals", "program": "dft", "how": "r²SCAN's value, plus the change from r²SCAN to exact exchange with random-phase correlation and a local short-range correction, evaluated once on r²SCAN's orbitals. That is for the whole cell of 96 sites at 500 eV, without the cores' correlation, at the one k-point (½, ½, 0).", "known_error": "It missed 5 measured barriers in oxides by 0.47 eV on average (at worst 1.16 too low). Another k-point moved its change by up to 0.24 eV in a test with a small gap, and by 0.03 or less in four others.", "barrier_eV": 1.46, "each_run_with_its_scf": ["20.6 minutes on 32 vCPUs, with 21 GiB", "18.9 minutes on 32 vCPUs, with 21 GiB"]}, {"method": "RPA+ on HSE06's orbitals", "program": "dft", "how": "HSE06's value, plus the change from HSE06 to exact exchange with random-phase correlation and a local short-range correction, evaluated once on HSE06's orbitals. That is for the whole cell of 96 sites at 500 eV, without the cores' correlation, at the one k-point (½, ½, 0).", "known_error": "It missed 5 measured barriers in oxides by 0.47 eV on average (at worst 1.16 too low). Other k-points moved its change by up to 0.05 eV in five hops in Si and Ge.", "barrier_eV": 1.48, "each_run_with_its_scf": ["25.5 minutes on 32 vCPUs, with 32 GiB", "25.1 minutes on 32 vCPUs, with 32 GiB"]}, {"method": "CCSD(T) embedded in RPA+", "program": "dft", "how": "The value in RPA+ on HSE06's orbitals, plus the change when coupled cluster with singles, doubles and perturbative triples replaces it for 62 electrons on and around 1 C, 5 O, 2 Si and 2 Zr, in the same cell and at the same k-point. It keeps about 8 to 11 virtual natural orbitals for each occupied one, with an MP2 correction for more. The rest of the crystal stays in RPA+.", "known_error": "It missed 5 measured barriers in oxides by 0.46 eV on average (at worst 1.13 too low). A larger region or more virtual orbitals moved it by up to 0.03 eV in five simple closed-shell hops.", "barrier_eV": 1.44, "each_run_with_its_scf_and_rpa": ["59.0 minutes on 32 vCPUs, with 38 GiB", "58.2 minutes on 32 vCPUs, with 38 GiB"]}], "warnings_in_those_runs": {"correlation_precision": "With these settings, the correlated method runs partly below double precision."}, "structures": {"about": "r²SCAN's places in the smaller cell, in Å, of the atoms near the change, at the minimum and then at the saddle, where like atoms are paired by nearness. The saddle needn't lie beside the minimum, so the arrows needn't show a single hop, and an atom's periodic image may be nearer to the guest than the place that is shown. A star marks CCSD(T)'s region.", "unit_cell_ang": [[6.624, 0.0, 0.0], [0.0, 6.624, 0.0], [0.0, 0.0, 5.988]], "supercell_ang": [[-6.624, 6.624, 5.988], [6.624, -6.624, 5.988], [6.624, 6.624, -5.988]], "atoms": ["C* 0.00 0.00 0.00 → -1.23 0.00 0.25", "O* 1.40 0.10 -0.45 → 0.72 -0.10 -0.29", "Si* 0.30 -1.34 1.09 → 0.11 -1.15 0.97", "Si* -2.91 -1.28 -0.51 → -2.61 -1.14 -0.47", "O* -2.87 -0.06 0.57 → -3.26 -0.10 0.76", "Zr* 0.44 1.99 -0.53 → 0.30 1.99 -0.49", "Zr* 0.42 -1.14 -1.85 → 0.45 -1.29 -2.06", "O* 2.61 -1.52 -1.68 → 2.57 -1.33 -1.65", "O* 0.48 -2.56 0.01 → 0.32 -2.47 -0.06", "O* 0.30 0.88 -2.54 → 0.30 0.82 -2.48", "O 2.58 2.26 -0.92 → 2.47 2.04 -0.92", "O 3.80 -0.05 0.54 → 3.70 -0.04 0.53", "O -0.86 -1.51 2.21 → -0.86 -1.60 2.28", "O -1.75 -1.39 -1.63 → -1.65 -1.57 -1.79", "Zr -2.87 2.05 0.97 → -2.80 1.97 0.98", "O 1.58 -1.28 2.11 → 1.46 -1.12 2.02", "Si 3.73 -1.29 -0.53 → 3.74 -1.26 -0.54", "O 1.64 2.06 1.44 → 1.60 1.98 1.41", "O -0.85 2.21 1.47 → -0.79 2.42 1.48", "O -1.72 2.15 -0.93 → -1.71 2.41 -1.00", "O -2.94 -2.49 0.56 → -2.81 -2.46 0.55", "Zr -2.93 -1.27 2.51 → -2.95 -1.29 2.54", "O -2.89 0.80 2.92 → -2.80 0.82 2.96", "Si 0.39 2.06 2.48 → 0.41 2.12 2.50"]}, "run_times": ["r²SCAN single point, in the DFT code, 2 runs (97 atoms): 11 s each on 16 vCPUs (AMD EPYC).", "HSE06 single point, in the DFT code, 2 runs (97 atoms): 53 to 57 s each on 16 vCPUs (AMD EPYC).", "RPA+ single point on r²SCAN's orbitals, in the DFT code, 2 runs (97 atoms): 1,137 to 1,236 s each on 32 vCPUs (AMD EPYC).", "RPA+ single point on HSE06's orbitals, in the DFT code, 2 runs (97 atoms): 1,510 to 1,534 s each on 32 vCPUs (AMD EPYC).", "CCSD(T) within RPA+ single point on HSE06's orbitals, in the DFT code, 2 runs (97 atoms): 3,494 to 3,540 s each on 32 vCPUs (AMD EPYC)."]}